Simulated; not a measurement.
{"formula": "SnTe", "space_group": "R3m", "property": "Pockels effect", "method": {"name": "r²SCAN perturbation theory for χ⁽²⁾, the Raman tensors and the Born charges, and r²SCAN+rVV10 finite displacements for the vibrations at Γ, in a clamped cell at 0 K and at low optical frequency", "program": "The DFT code, with our own scripts for combining those by Veithen, Gonze and Ghosez's formula", "known_error": "The error of these figures isn't known, since our tests against measurement counted no such run."}, "notes": ["If spin–orbit coupling, which this response leaves out, makes the real gap narrower than r²SCAN's is without it, the electrons' response is probably larger, and if it closes or inverts the gap these values don't hold.", "Where a cation has a lone pair, as Pb, Bi and Sn can, r²SCAN can greatly overstate the polar distortion, as it did in PbTiO₃ and Sn₂P₂S₆.", "The remaining notes are on the crystal's structure and ground state.", "The ground state's two gaps alone don't show whether spin–orbit coupling has inverted the bands.", "With spin–orbit coupling a gap in r²SCAN+rVV10 is usually too narrow, unless the bands are inverted, so it needn't be nearer the real one than the gap without."], "caution": "Some of these results are doubtful; see the notes after them.", "values": {"largest_r_pm_per_V": null, "largest_n3r_pm_per_V": null, "largest_n3r_over_the_permittivity_along_the_field_pm_per_V": null}, "structure": {"cell": {"a": 4.469, "c": 11.078}, "sites": [["Sn", "3a", 0, 0, 0], ["Te", "3a", 0, 0, 0.4852]], "relaxed_in": "r²SCAN+rVV10", "starting_structure": "a calculated one from the Open Quantum Materials Database"}, "ground_state": {"method": "r²SCAN+rVV10", "program": "dft", "energy_above_hull_meV_per_atom": 0, "magnetic_order": "none"}, "notes_on_the_results": {"notes": ["This run failed a check, so its figures are only in these notes, as calculated, and aren't given as values. In r²SCAN+rVV10 the gap is only 0.24 eV, under our limit of 0.3 eV, below which a response of third order may be far off. In r²SCAN+rVV10 the least direct gap is only 0.24 eV, under our limit of 0.7 eV, below which a response of third order depends strongly on the gap, and may not be converged. In r²SCAN+rVV10 the least direct gap is only 0.24 eV, under our limit of 0.3 eV, below which the response to a field may not be converged.", "The electrons' response keeps r²SCAN's own gap, which is about 1.0 eV on its k-mesh, though a mesh can miss the band edges. The cell is clamped, as above its acoustic resonances, so the part that a piezoelectric strain adds is left out.", "r in pm/V, with its electrons' and its ions' parts in brackets, and x along a and z along c: r₅₁ = +70.3 (+5.85, +64.5), r₃₃ = +41.0 (+5.72, +35.2), r₂₂ = +28.3 (+4.31, +24.0), r₁₃ = +28.2 (+5.57, +22.6), and symmetry gives the rest.", "The largest coefficient for any polarisation of the light and direction of the field is 92.1 pm/V, for light polarised at θ = 50° from z and φ = −30° from x, and a field at θ = 69° from z and φ = −30° from x. The clamped permittivity along that field is 428.", "Of that coefficient, taken as positive, the electrons give +9.76 pm/V and the ions +82.4. The ions' largest parts come from the vibrations at 38 cm⁻¹ (+72.2 pm/V, with its kinetic energy 52% on Sn and 48% on Te) and 62 cm⁻¹ (+10.1 pm/V, with 52% on Sn and 48% on Te).", "The electrons' refractive index n at low frequency is 6.809 for light polarised across c and 6.642 along it. A field E changes the refractive index n by −n³rE/2.", "The product n³r reaches 28204 pm/V, for about the same light and field as r.", "The ratio of n³r to the clamped permittivity along the field reaches 91.6 pm/V, for light polarised at θ = 47° from z and φ = −30° from x, and a field at θ = 23° from z and φ = −30° from x. There n is 6.731, the clamped permittivity is 216, and r is 65.0 pm/V, of which the electrons give +8.41 pm/V and the ions +56.6. The ions' largest parts come from the vibrations at 38 cm⁻¹ (+30.5 pm/V, with its kinetic energy 52% on Sn and 48% on Te) and 62 cm⁻¹ (+26.1 pm/V, with 52% on Sn and 48% on Te).", "The remaining notes are on the crystal's structure and ground state.", "In r²SCAN+rVV10, a gap as narrow as this crystal's is often half the real one, or less."]}, "run_times": {"this_property": ["r²SCAN DFPT Raman tensors and χ⁽²⁾ with their ground state (2 atoms, 5×5×5 k-mesh, 10×10×10 k-mesh for the density and further k-points of its own for the field's response): 4.0 min on 16 vCPUs (AMD EPYC).", "r²SCAN+rVV10 finite-difference Γ-point phonons with their ground state, 2 runs (2 atoms): 13 s (9×9×9 k-mesh) and 22 s (13×13×13 k-mesh) on 16 vCPUs (AMD EPYC).", "r²SCAN DFPT permittivity and Born charges with their ground state (2 atoms, 9×9×9 k-mesh, 18×18×18 k-mesh for the density and further k-points of its own for the field's response): 2.7 min on 4 vCPUs (AMD EPYC).", "Together these used 85 vCPU-minutes."]}}